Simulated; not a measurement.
{"formula": "Y5RuIr4", "space_group": "P4/mmm", "property": "magnetic ground state among collinear orders", "method": {"name": "r²SCAN", "program": "dft", "known_error": "On metals with no moment on V to Ni or in an f shell in our tests, it told rightly whether a magnet has a net moment or is an antiferromagnet in 4 of 7, gave moments to 7 of 18 that have no magnetic order, and made weak magnets' moments several times too large. Its competing phases and elements may have used any of our builds. Put on one zero, their energies agreed within 0.13 meV per atom in nine of ten, but about one magnetic run in fifty ended in another state."}, "notes": ["The moments are spins alone, and a site's is that within a sphere whose radius is about 0.4 of its atom's shortest bond.", "A label such as Ir1 counts that element's sites, in the structure's order.", "The values with spin–orbit coupling rest on a further run, with no atom moved and the spins started along c. All the others leave it out."], "caution": "Some of these results are doubtful; see the notes after them.", "structure": {"cell": {"a": 3.425, "c": 16.922}, "sites": [["Y", "1a", 0, 0, 0], ["Y", "2g", 0, 0, 0.2008], ["Y", "2g", 0, 0, 0.4013], ["Ru", "1d", 0.5, 0.5, 0.5], ["Ir", "2h", 0.5, 0.5, 0.1002], ["Ir", "2h", 0.5, 0.5, 0.3003]], "relaxed_in": "r²SCAN", "starting_structure": "a calculated one from the Alexandria database"}, "values": {"magnetic_order": "antiferromagnetic", "kind_of_order_is_decided_in_this_method": false, "net_moment_μB_per_formula_unit": 0.0, "site_moments_μB": {"Ir1": [0.2, -0.2], "Ir2": [0.05, -0.05]}, "with_spin_orbit": {"sizes_of_spin_moments_μB": {"Ir": {"from": 0.06, "to": 0.19}}}, "without_it_on_the_same_k_points": {"sizes_of_spin_moments_μB": {"Ir": 0.22}}, "list_of_orders": [{"order": "spins opposed in all of the Ir1–Ir2 pairs at 3.39 Å, all of the Ir1–Ir1 pairs at 3.39 Å, none at 3.42 Å and all of the Ir2–Ir2 pairs at 6.76 Å (0.2 μB on Ir)", "energy_meV_per_magnetic_atom": -2.3}, {"order": "spins opposed in all of the Ir1–Ir2 pairs at 3.39 Å, all of the Ir1–Ir1 pairs at 3.39 Å, none at 3.42 Å and none of the Ir2–Ir2 pairs at 6.76 Å (0.3 μB on Ir)", "energy_meV_per_magnetic_atom": -2.0}, {"order": "spins opposed in all of the Ir1–Ir2 pairs at 3.39 Å, none of the Ir1–Ir1 pairs at 3.39 Å, none at 3.42 Å and all of the Ir2–Ir2 pairs at 6.76 Å (0.2 μB on Ir)", "energy_meV_per_magnetic_atom": -0.2}, {"order": "parallel spins on Ir1 with Ir2 opposed", "energy_meV_per_magnetic_atom": 0}]}, "ground_state": {"method": "r²SCAN", "program": "dft", "energy_above_hull_meV_per_atom": 25}, "notes_on_the_results": {"notes": ["By their coarse meshes of k-points, the list's energies can be several meV off.", "The magnetic order is undecided, since the lowest states are too close to rank with confidence. The values are for one of them. Spins are opposed in all of the Ir1–Ir1 pairs at 3.39 Å and in none at 3.42 Å. The spins form alternating (001) layers, 3.4 to 13.5 Å apart. DFT often gives a metal weak moments that the real one lacks, so this one's may not be real.", "This is the lowest state found from 13 collinear starts. The list's distances and energies, per magnetic atom, are from rougher runs with fewer k-points, on the structure relaxed from parallel spins. The order that ends lowest has all of Ir1–Ir1 at 3.39 Å and none at 3.42 Å opposed. With the full k-points, and relaxed only where that promised a gain, this state lies 1.9 meV per magnetic atom below the state with weak moments. Relaxing this order promised next to no gain, so its structure is the one to which the parallel start relaxed. The list leaves out the state without moments, which lies at +14.8. The atoms that count as magnetic here are half of the Ir."]}}